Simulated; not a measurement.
{"property": "core-level binding energies and their shifts (XPS)", "surface": "GaN(0001), with NH₂ on three in four of the top Ga atoms and NH₃ on the rest", "species": "Hhfac (hexafluoroacetylacetone (enol)), after a reaction on the surface. It is split into C5HF6O2 (with no bond to the surface) and H (bonded to the surface's N). Within the adsorbate 1 O–H bond opened.", "structure_from": "r²SCAN+rVV10 in our DFT code relaxed it, after a search with a learned potential. That search was for the whole adsorbate and met this product on the way, so other products may lie lower, and the barrier to it wasn't calculated. In that functional it lies at -1.37 eV from the clean slab and the free adsorbate.", "series": ["Core levels of the products of the adsorption of Hhfac on NHx-ended nitrides, changing the nitride"], "slab": "The slab was cut from the bulk crystal, with 4 bilayers, and H on three in four of the back's N atoms, which fills its bands. The lowest 2 bilayers and those H are held. The best arrangements from annealing with the learned potential PET-MAD-S were at most 0.01 eV lower in DFT. Here its cell has 60 N, 48 Ga, 38 H, 2 O, 5 C and 6 F in all, on 1.05 nm², which makes 0.95 of the added species per nm². The slab is undoped, so the field of the crystal's spontaneous polarisation isn't screened by carriers.", "definition": "A binding energy is the energy that takes one electron out of that atom's core shell, with the other electrons relaxed and the nuclei held, as in the main line of an X-ray photoelectron spectrum (XPS). It counts from the clean face's vacuum level, with the substrate's own lines held where they are on the clean face, as spectra are aligned in practice. A measured spectrum counts from the sample's Fermi level, and so lies several eV lower, so it's the distances between the lines here, the substrate's included, that compare with one. A shift is this line less the other, so that a positive one is a higher binding energy. Its initial-state part is the change in the depth of the shell's Kohn–Sham level without a hole, and its final-state part is the rest, which is negative where the hole is better screened. Satellites, multiplets and vibrations are left out.", "method": "Plane-wave PAW DFT in VASP 6.6.1, in r²SCAN, HSE06 and PBEsol, all on that one structure, with a cutoff of 450 eV, real-space projectors, Gaussian smearing of 0.05 eV, a shifted 2×2 mesh, and the Coulomb kernel cut off across the vacuum. The PAW files are N_GW, Ga_d, H, O, C and F. Each energy is the difference of two self-consistent total energies, with and without the hole (ΔSCF). The hole is spherical and has no spin, and the rest of the core is frozen. The runs have no spin. The electron leaves the slab. Our own classical correction turns the thin slab, with a hole in every cell, into a thick solid with one hole. It treats the hole as a charge in a layered dielectric (after Komsa and Pasquarello, Phys. Rev. Lett. 110, 095505, 2013), whose permittivity is the slab's own answer to a field in r²SCAN. With a hole the bands' fillings are held, with few or no empty bands, so VASP's warnings of too few bands and of their order are expected. The energy is minimised until a step gains under 3 meV, or for at most 16 steps (twice, if those still gain over 30), in PBEsol from the ground state's orbitals, and then in each other functional from the last one's. That aims at the state which grows out of the ground state, though where the hole pulls an empty level down, electrons can drift into it. HSE06 took one point of that mesh, plus r²SCAN's change from there to the whole mesh. Charges are Bader's, from critic2, and count the hole's own. They're only a rough guide to a shift, since a hole makes its atom's basin swell, and the border between two atoms of one element moves easily. So a species' gain of Bader electrons overstates what the hole draws from the slab, most of all where its atom is bonded to the surface. A bond here is a distance within about 0.4 Å of the sum of two covalent radii.", "scale": "The calculation gives only differences, so each functional is made to match one measured line of each element, which no shift depends on: F 1s at 694.31 eV in HF gas (as given by Beach, 1985); O 1s at 539.9 eV in H2O gas (as given by Ozaki et al., 2016); C 1s at 290.84 eV in CH4 gas (as given by Wang and Chong, 2025); N 1s at 405.52 eV in NH3 gas (as given by Jana and Herbert, 2023); Ga 2p3/2 at 1116.4 eV from the Fermi level in gallium (as given by the X-Ray Data Booklet), with HSE06 made to match r²SCAN on GaMe3 gas instead. ", "known_errors": "Our lab check was on OH, water and small molecules on oxides, half of them on TiO₂. r²SCAN missed 14 measured shifts between two lines of one element in one sample by 0.30 eV on average, or 11% of their mean size (HSE06 by 0.31 eV and PBEsol by 0.29 eV), and by 1.1 at most, and had the right sign in 14 of the 14 of 0.2 eV or more. It missed 4 distances between lines of unlike elements by 0.34 eV on average, or 0.16% (HSE06 by 0.26 eV and PBEsol by 0.53 eV), and by 0.5 at most. That met our own marks. It had no case like this one, with such a species on this sort of substrate, so these values' errors may be larger. The scale of Ga is set in a metallic crystal, and carries over to other materials less well. On such scales r²SCAN's binding energies of gases were off from measurements by -0.1 to +0.1 eV for Sn, -1.2 to -0.3 eV for Ti, -1.1 to -0.3 eV for Cr, +0.3 to +0.4 eV for Fe and +0.2 to +0.9 eV for Co (at most 0.3%), and no other element was tested. A distance between such a line and another element's has that error too, and shifts between like compounds should be surer. On the molecules by which we chose the PAW files, r²SCAN's shifts differed on average from those of all-electron PySCF, whose whole core relaxes, by 0.03 eV for F (3%; 8 molecules; 0.01 eV in the final-state part alone), 0.03 eV for O (2%; 8 molecules; 0.05 eV in the final-state part alone), 0.05 eV for C (1%; 10 molecules; 0.03 eV in the final-state part alone), 0.04 eV for N (1%; 8 molecules; 0.02 eV in the final-state part alone) and 0.04 eV for Ga (2%; 4 molecules; 0.29 eV in the final-state part alone). In tests on a few insulators and semiconductors, a line moved by 0.03 eV on average and 0.16 at most with the holes twice as far apart, at the same coverage (21 holes, in PBEsol); by 0.03 eV on average and 0.10 at most with a thicker slab (9 holes, in PBEsol); by 0.01 eV on average and 0.08 at most with a finer k-mesh (15 holes, in PBEsol); by 0.03 eV on average and 0.13 at most with a cutoff of 600 eV and exact projectors (9 holes, in r²SCAN). Between our thin slabs of one compound, the distance of the substrate's own lines from each other varies by up to about 0.4 eV (0.7 in SrTiO₃). No shift of a surface species from a free molecule was checked against measurements, and such a one also has the error of the face's vacuum level. The lines are for this coverage, and include the field of the species in the other cells. In three PBEsol tests outside metals, a quarter of the coverage moved a line by 0.14 to 0.37 eV, or 14 to 27% of the species' change to the vacuum level. A line also depends on its structure: bonds 0.02 Å shorter moved one molecule's Hf 4f by 0.22 eV.", "substrate": {"about": "Its own lines are of a hole on one atom near the clean slab's middle, which is only 6 Å under its outermost atoms, moved by their initial-state shifts to the mean of that element's atoms there.", "doubt": "This polar slab has a field of its own, which tilted the inner levels by about 0.12 eV a bilayer in a PBEsol test of one ending. That lowers the top's lines against the substrate's own by roughly 0.2 eV, which isn't taken out, and can be most of a shift.", "binding_energy_eV": {"Ga 2p3/2": {"r²SCAN": 1120.94, "HSE06": 1121.0, "PBEsol": 1120.78}, "N 1s": {"r²SCAN": 400.94, "HSE06": 401.04, "PBEsol": 401.15}}, "standard_deviation_of_those_atoms'_levels_in_r²SCAN_eV": {"Ga": 0.07, "N": 0.01}, "electronic_permittivity_in_the_slab's_middle_in_r²SCAN": 5.4, "change_of_the_vacuum_level_from_the_clean_face's_in_r²SCAN_eV": 1.38}, "lines": [{"line": "F 1s", "atom": "F1", "which_is": "F in C5HF6O2 (which has no bond to the surface), bonded to C", "atoms_like_it_with_itself": 6, "bond_lengths_ang": {"C": [1.34]}, "height_over_the_clean_face's_outermost_heavy_atom_ang": 4.5, "binding_energy_eV": {"r²SCAN": 692.08, "HSE06": 692.13, "PBEsol": 692.06}, "shifts": [{"from": "free Hhfac's F bonded to C (the mean of 6 such atoms, at 694.49 eV in r²SCAN, which lie from 694.41 to 694.63)", "eV": {"r²SCAN": -2.41, "HSE06": -2.4, "PBEsol": -2.39}, "initial-state_part_in_r²SCAN_eV": -1.55, "final-state_part_in_r²SCAN_eV": -0.86}], "in_r²SCAN": {"bader_charge_without_and_with_the_hole_e": [-0.67, 0.07], "species'_gain_of_bader_electrons_with_the_hole": 0.07, "range_of_the_like_atoms'_initial-state_shifts_from_this_one_eV": [-0.1, 0.24], "correction_for_the_hole's_images_already_included_eV": 4.09}}, {"line": "O 1s", "atom": "O2", "which_is": "O in C5HF6O2 (which has no bond to the surface), bonded to C", "atoms_like_it_with_itself": 2, "bond_lengths_ang": {"C": [1.23]}, "hydrogen_bonds": ["accepted from N, 2.09 Å from the H"], "height_over_the_clean_face's_outermost_heavy_atom_ang": 2.3, "binding_energy_eV": {"r²SCAN": 535.25, "HSE06": 535.19, "PBEsol": 535.3}, "shifts": [{"from": "free Hhfac's O bonded to C", "eV": {"r²SCAN": -3.66, "HSE06": -3.72, "PBEsol": -3.65}, "initial-state_part_in_r²SCAN_eV": -2.39, "final-state_part_in_r²SCAN_eV": -1.27}], "in_r²SCAN": {"bader_charge_without_and_with_the_hole_e": [-1.17, -0.71], "species'_gain_of_bader_electrons_with_the_hole": 0.09, "correction_for_the_hole's_images_already_included_eV": 3.83}}, {"line": "C 1s", "atom": "C3", "which_is": "C in C5HF6O2 (which has no bond to the surface), bonded to O and 2 C", "atoms_like_it_with_itself": 2, "bond_lengths_ang": {"O": [1.26], "C": [1.39, 1.54]}, "height_over_the_clean_face's_outermost_heavy_atom_ang": 2.9, "binding_energy_eV": {"r²SCAN": 291.09, "HSE06": 291.28, "PBEsol": 291.03}, "shifts": [{"from": "free Hhfac's C bonded to O and 2 C (the mean of 2 such atoms, at 294.40 eV in r²SCAN, which lie from 294.33 to 294.47)", "eV": {"r²SCAN": -3.31, "HSE06": -3.33, "PBEsol": -3.28}, "initial-state_part_in_r²SCAN_eV": -2.14, "final-state_part_in_r²SCAN_eV": -1.17}], "in_r²SCAN": {"bader_charge_without_and_with_the_hole_e": [0.81, -0.27], "species'_gain_of_bader_electrons_with_the_hole": 0.09, "correction_for_the_hole's_images_already_included_eV": 3.89}}, {"line": "C 1s", "atom": "C4", "which_is": "C in C5HF6O2 (which has no bond to the surface), bonded to 3 F and C", "atoms_like_it_with_itself": 2, "bond_lengths_ang": {"F": [1.34, 1.34, 1.36], "C": [1.54]}, "height_over_the_clean_face's_outermost_heavy_atom_ang": 3.6, "binding_energy_eV": {"r²SCAN": 296.03, "HSE06": 296.32, "PBEsol": 295.84}, "shifts": [{"from": "free Hhfac's C bonded to 3 F and C (the mean of 2 such atoms, at 298.93 eV in r²SCAN, which lie from 298.76 to 299.11)", "eV": {"r²SCAN": -2.9, "HSE06": -2.89, "PBEsol": -2.88}, "initial-state_part_in_r²SCAN_eV": -1.81, "final-state_part_in_r²SCAN_eV": -1.09}], "in_r²SCAN": {"bader_charge_without_and_with_the_hole_e": [1.81, 0.88], "species'_gain_of_bader_electrons_with_the_hole": 0.08, "range_of_the_like_atoms'_initial-state_shifts_from_this_one_eV": [0.0, 0.14], "correction_for_the_hole's_images_already_included_eV": 3.98}}, {"line": "C 1s", "atom": "C5", "which_is": "C in C5HF6O2 (which has no bond to the surface), bonded to H and 2 C", "atoms_like_it_with_itself": 1, "bond_lengths_ang": {"H": [1.08], "C": [1.39, 1.41]}, "height_over_the_clean_face's_outermost_heavy_atom_ang": 3.4, "binding_energy_eV": {"r²SCAN": 288.36, "HSE06": 288.36, "PBEsol": 288.42}, "shifts": [{"from": "free Hhfac's C bonded to H and 2 C", "eV": {"r²SCAN": -3.43, "HSE06": -3.48, "PBEsol": -3.39}, "initial-state_part_in_r²SCAN_eV": -2.23, "final-state_part_in_r²SCAN_eV": -1.2}], "in_r²SCAN": {"bader_charge_without_and_with_the_hole_e": [0.06, -1.22], "species'_gain_of_bader_electrons_with_the_hole": 0.09, "correction_for_the_hole's_images_already_included_eV": 3.91}}, {"line": "N 1s", "atom": "N6", "which_is": "surface N bonded to 3 H and Ga", "atoms_like_it_with_itself": 1, "bond_lengths_ang": {"H": [1.02, 1.04, 1.05], "Ga": [1.97]}, "hydrogen_bonds": ["donated to N, 1.81 Å from the H", "donated to N, 2.09 Å from the H", "donated to O, 1.70 Å from the H"], "height_over_the_clean_face's_outermost_heavy_atom_ang": -0.1, "binding_energy_eV": {"r²SCAN": 403.22, "HSE06": 403.28, "PBEsol": 403.14}, "shifts": [{"from": "the substrate's own line", "eV": {"r²SCAN": 2.28, "HSE06": 2.24, "PBEsol": 1.99}, "initial-state_part_in_r²SCAN_eV": 0.8, "final-state_part_in_r²SCAN_eV": 1.48}], "in_r²SCAN": {"bader_charge_without_and_with_the_hole_e": [-1.41, -1.36], "correction_for_the_hole's_images_already_included_eV": 3.37}}], "agreement_of_the_functionals": {"shifts_whose_sign_they_agree_on": 6, "shifts_whose_sign_they_disagree_on": 0, "their_mean_span": "0.09 eV, or 3% of the shifts' mean size"}, "clean_face's_top_atoms'_binding_energies_in_r²SCAN_eV": ["N bonded to 2 H and Ga, 0.0 Å deep: 401.86", "N bonded to 3 H and Ga, 0.0 Å deep: 403.77", "N bonded to 4 Ga, 2.6 Å deep: 400.93"], "structure": {"about": "In Å, with z along the outward normal. The atoms with lines are numbered, and the rest of the species and the slab's nearest atoms follow.", "cell_ang": [[11.006, 0.0, 0.0], [-5.503, 9.531, 0.0], [0.0, 0.0, 26.0]], "atoms": ["F1 0.00 0.00 0.00", "O2 4.54 -0.37 -2.21", "C3 1.77 0.57 -1.56", "C4 0.40 0.88 -0.93", "C5 2.41 -0.60 -1.16", "N6 3.60 0.68 -4.58", "C 3.69 -1.00 -1.58", "O 2.12 1.43 -2.41", "F -0.55 0.89 -1.90", "F 0.40 2.10 -0.37", "C 4.05 -2.46 -1.19", "F 3.12 -3.34 -1.67", "F 5.22 -2.84 -1.73", "F 4.12 -2.64 0.13", "H 1.88 -1.25 -0.48", "H 4.52 1.03 -4.31", "H 2.98 1.03 -3.83", "H 3.62 -0.36 -4.43", "H 1.13 2.00 -3.91", "Ga 3.35 0.84 -6.53", "H 5.60 -1.02 -3.89", "H 0.02 -0.19 -4.06", "H 2.65 -2.42 -4.00", "H 1.53 -0.73 -4.11", "H 3.46 3.20 -4.03", "H 4.26 -2.61 -4.17", "H -0.47 2.04 -4.31", "H 5.28 -4.20 -4.04", "H -1.95 0.13 -4.05", "H 3.36 -4.49 -4.14", "H 6.66 -3.34 -4.02", "H 5.34 2.82 -4.10", "N 3.45 -2.15 -4.56", "N 0.46 2.47 -4.52", "H 6.45 0.32 -4.26", "N 6.33 -0.68 -4.52", "N 5.19 0.84 -7.11", "N -2.02 1.02 -4.54", "N 6.13 2.35 -4.53"]}, "run_times": ["the ground state of a slab in VASP, in PBEsol and then r²SCAN, with its answer to a field (159 atoms): 1,502 s on 16 vCPUs (Intel Xeon).", "the ground state of a slab in VASP, in PBEsol and then r²SCAN and then HSE06 (159 atoms): 4,520 s on 16 vCPUs (AMD EPYC).", "a core hole of a slab in VASP, in PBEsol and then r²SCAN, 6 runs (159 atoms): 609 to 1,431 s each on 16 vCPUs (AMD EPYC, Intel Xeon).", "a core hole of a slab in VASP, in PBEsol and then r²SCAN and then HSE06, 6 runs (159 atoms): 1,786 to 3,812 s each on 16 vCPUs (AMD EPYC, Intel Xeon)."]}